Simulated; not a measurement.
{"guest": "Hf", "face": "TaSi₂(10-12)", "about": "Hf in place of Ta, from the face inwards. That bears on whether it gathers at the face of a growing film of TaSi2, or is buried in it. The face was cut from the crystal with a = 4.80, c = 6.59 Å, with Si outermost.", "method": "Plane-wave PAW DFT in VASP 6.6.1, with its usual datasets at 450 eV. rev-vdW-DF2 made the structures, from the proposals of the learned potential PET-MAD. RPBE, BEEF-vdW and r²SCAN+rVV10 are single points on those, with all lengths scaled to each one's own lattice. The face is an ideal one, in a small cell with no other defect, and energies are electronic unless they say otherwise. The slab is Ta24Si52, 10.2 Å thick with its lowest 24 atoms held, in a cell of 1.02 nm² by 23.9 Å. Its k-mesh is 2×2 shifted for structures and 4×3 shifted for energies, which are extrapolated from a Gaussian smearing of 0.2 eV, and have a dipole correction. The slab's runs have no spin, and each state was tested for a magnet from one start in rev-vdW-DF2. As the clean slab relaxed, an atom moved by 0.37 Å from the ideal cut. Against rev-vdW-DF2's, lengths are +0.6% in RPBE, +0.0% in BEEF-vdW, -0.5% in r²SCAN+rVV10. The guest is counted from solid Hf, and the atom that it replaces from solid Ta, which needn't be in equilibrium with this compound.", "search": "One Ta atom was replaced in each of 4 of its planes. At each site, PET-MAD relaxed 32 starts up to 1.5 Å off the site, and DFT the lowest one or two that stayed within 2.4 Å of it and left the other atoms on theirs. Any structure in which whole planes of the film had slid was set aside, even if lower, since these values are for the unfaulted film. The guest may be lower between the atoms, on top of the face, or where a neighbour has filled the site, none of which is sought here, and nor is any barrier.", "known_errors": ["Our check against measurements, mostly quoted ones, had only lone atoms in pure metals, with no halogen and only two on a lattice site. It added the interstitials' zero-point energies. For the deepest H's energy against the enthalpy of solution in the bulk, in 14 cases (H), rev-vdW-DF2 was off by a mean 0.11 eV (24% of their mean size), and by 21% in the changes between them, which met our mark. The first figure is 42% in RPBE, 52% in BEEF-vdW and 23% in r²SCAN+rVV10. For the face's state against the deepest, beside the enthalpy of segregation, in 15 cases (C, S, Si and H), rev-vdW-DF2 was off by a mean 0.29 eV (23% of their mean size), and by 56% in the changes between them, which missed our mark. The first figure is 25% in RPBE, 25% in BEEF-vdW and 30% in r²SCAN+rVV10. Those on a lattice site were off by 0.70 eV (50%) and 0.75 eV (79%), against measurements that we had marked beforehand as weak.", "In random samples, the differences between a case's states and tops moved by a mean 0.01 eV (1% of their mean size) and at most 0.10 eV, in 174 cases, with two more k-points each way in rev-vdW-DF2. Lone atoms' formation energies then moved by a mean 0.01 eV (1% of their mean size) and at most 0.14 eV, in 171 cases. The Bader charges' grid wasn't tested.", "Our DFT code, a second code with its own datasets, differed on the energies between states and tops by a mean 0.02 eV (1% of their mean size) and at most 0.14 eV, in 122 cases, and in r²SCAN+rVV10 by a mean 0.02 eV (1% of their mean size) and at most 0.15 eV, in 122 cases. It didn't repeat the formation energies.", "On lattice sites, a larger slab moved those differences in rev-vdW-DF2 by a mean 0.11 eV (13% of their mean size) and at most 0.53 eV, in 18 cases, and the formation energies by a mean 0.09 eV (5% of their mean size) and at most 0.59 eV, in 20 cases.", "Between the atoms, a larger slab moved those differences in rev-vdW-DF2 by a mean 0.08 eV (4% of their mean size) and at most 0.37 eV, in 9 cases, and the formation energies by a mean 0.05 eV (4% of their mean size) and at most 0.20 eV, in 9 cases.", "With three times the starts, on the same potential, 1 of 119 states and 1 of 15 tops were new or over 0.05 eV lower."], "sites": [{"site_under_the_outermost_atoms_Å": 0.8, "the_guest_lies": "in the site", "formation_energy_eV": {"rev-vdW-DF2": -0.27, "RPBE": -0.19, "BEEF-vdW": -0.19, "r²SCAN+rVV10": -0.2, "range": "0.08 eV, 38% of their mean size", "signs": "agree"}, "energy_over_that_at_4.2_Å_eV": {"rev-vdW-DF2": -0.23, "RPBE": -0.26, "BEEF-vdW": -0.26, "r²SCAN+rVV10": -0.26, "range": "0.03 eV, 12% of their mean size", "signs": "agree"}, "in_rev-vdW-DF2": {"move_off_the_site_Å": 0.18, "height_over_the_clean_face's_outermost_atoms_Å": -0.6, "nearest_neighbours_Å": {"Si": [2.64, 2.64, 2.68, 2.69, 2.75, 2.8, 2.8, 2.81], "Ta": [3.24, 3.36]}, "bader_charge_e": 1.25, "largest_move_of_a_film_atom_Å": 0.13, "it_and_its_neighbours_Å": "Hf 0.00 0.00 -0.60; Si 0.27 2.55 0.04; Si 1.22 -1.93 -1.93; Si -1.20 -0.74 -2.88; Si 2.44 -0.94 0.03; Si -2.50 -0.96 0.03; Si -2.42 1.18 -1.39; Si 2.41 1.19 -1.39; Si -0.06 2.17 -2.38; Ta -1.20 -2.94 -1.22; Ta 1.22 0.32 -3.71"}}, {"site_under_the_outermost_atoms_Å": 1.2, "the_guest_lies": "in the site", "formation_energy_eV": {"rev-vdW-DF2": -0.39, "RPBE": -0.3, "BEEF-vdW": -0.31, "r²SCAN+rVV10": -0.33, "range": "0.09 eV, 27% of their mean size", "signs": "agree"}, "energy_over_that_at_4.2_Å_eV": {"rev-vdW-DF2": -0.36, "RPBE": -0.37, "BEEF-vdW": -0.37, "r²SCAN+rVV10": -0.38, "range": "0.02 eV, 5% of their mean size", "signs": "agree"}, "in_rev-vdW-DF2": {"move_off_the_site_Å": 0.19, "height_over_the_clean_face's_outermost_atoms_Å": -1.03, "nearest_neighbours_Å": {"Si": [2.65, 2.67, 2.72, 2.74, 2.75, 2.75, 2.87, 2.92], "Ta": [3.22, 3.27, 3.36]}, "bader_charge_e": 1.26, "largest_move_of_a_film_atom_Å": 0.18, "it_and_its_neighbours_Å": "Hf 0.00 0.00 -1.03; Si -1.27 -1.92 -2.34; Si 1.20 -0.83 -3.26; Si 2.38 1.00 -1.90; Si -2.42 0.99 -1.86; Si -2.44 -1.04 -0.33; Si -1.28 2.18 0.05; Si 2.55 -1.13 -0.34; Si -0.05 2.24 -2.90; Ta 1.17 2.99 -0.78; Ta 1.14 -3.02 -1.60; Ta -1.23 0.26 -4.15"}}, {"site_under_the_outermost_atoms_Å": 3.3, "the_guest_lies": "in the site", "formation_energy_eV": {"rev-vdW-DF2": -0.11, "RPBE": 0.0, "BEEF-vdW": 0.0, "r²SCAN+rVV10": -0.03, "range": "0.11 eV, of values near zero", "signs": "too near zero to tell"}, "energy_over_that_at_4.2_Å_eV": {"rev-vdW-DF2": -0.07, "RPBE": -0.07, "BEEF-vdW": -0.07, "r²SCAN+rVV10": -0.08, "range": "0.01 eV, of values near zero", "signs": "agree"}, "in_rev-vdW-DF2": {"move_off_the_site_Å": 0.04, "height_over_the_clean_face's_outermost_atoms_Å": -3.26, "nearest_neighbours_Å": {"Si": [2.65, 2.65, 2.65, 2.71, 2.75, 2.76, 2.77, 2.82, 2.85, 2.88], "Ta": [3.2, 3.22, 3.25, 3.28]}, "bader_charge_e": 1.22, "largest_move_of_a_film_atom_Å": 0.08, "it_and_its_neighbours_Å": "Hf 0.00 0.00 -3.26; Si 1.22 -1.95 -4.57; Si -0.01 2.48 -2.32; Si -1.19 -0.78 -5.50; Si 0.02 0.40 -0.57; Si -2.34 1.14 -4.16; Si 2.37 -1.11 -2.40; Si -0.05 2.16 -4.99; Si 0.01 -2.10 -1.37; Si -2.48 -1.11 -2.41; Si 2.49 1.14 -4.15; Ta -1.17 -2.94 -3.73; Ta 2.38 1.36 -1.57; Ta -2.42 1.37 -1.57; Ta 1.22 0.26 -6.29"}}, {"site_under_the_outermost_atoms_Å": 4.2, "the_guest_lies": "in the site", "formation_energy_eV": {"rev-vdW-DF2": -0.03, "RPBE": 0.07, "BEEF-vdW": 0.07, "r²SCAN+rVV10": 0.05, "range": "0.10 eV, of values near zero", "signs": "too near zero to tell"}, "in_rev-vdW-DF2": {"move_off_the_site_Å": 0.02, "height_over_the_clean_face's_outermost_atoms_Å": -4.14, "nearest_neighbours_Å": {"Si": [2.64, 2.65, 2.66, 2.69, 2.75, 2.76, 2.77, 2.85, 2.85, 2.86], "Ta": [3.18, 3.25, 3.27, 3.29]}, "bader_charge_e": 1.21, "largest_move_of_a_film_atom_Å": 0.05, "it_and_its_neighbours_Å": "Hf 0.00 0.00 -4.14; Si 1.18 2.00 -2.88; Si -0.07 -2.51 -5.00; Si 0.03 -0.28 -6.79; Si -1.22 0.76 -1.86; Si 2.35 1.13 -5.01; Si -2.37 -1.11 -3.26; Si 0.04 2.15 -5.88; Si 2.47 -1.10 -3.25; Si -0.04 -2.19 -2.31; Si -2.48 1.13 -5.01; Ta 1.19 -0.22 -1.19; Ta 2.39 -1.38 -5.87; Ta -2.41 -1.37 -5.87; Ta -1.20 3.03 -3.72"}}], "run_times": ["rev-vdW-DF2 single points on a crystal at several volumes in VASP, 3 runs (1 to 9 atoms): 280 to 716 s each on 16 vCPUs (AMD EPYC, Intel Xeon).", "RPBE single points on a crystal at several volumes in VASP, 3 runs (1 to 9 atoms): 25 to 119 s each on 16 vCPUs (AMD EPYC).", "BEEF-vdW single points on a crystal at several volumes in VASP, 3 runs (1 to 9 atoms): 386 to 758 s each on 16 vCPUs (AMD EPYC).", "r²SCAN+rVV10 single points on a crystal at several volumes in VASP, 3 runs (1 to 9 atoms): 97 to 454 s each on 16 vCPUs (AMD EPYC, Intel Xeon).", "a search with the learned potential PET-MAD, 5 runs (76 atoms): 52 to 70 s each on 16 vCPUs (AMD EPYC, Intel Xeon).", "rev-vdW-DF2 relaxation of a slab in VASP, with the learned potential PET-MAD choosing the steps, 7 runs (76 atoms): 544 to 1,214 s each on 16 vCPUs (AMD EPYC, Intel Xeon).", "rev-vdW-DF2 single point on a slab in VASP, with Bader's charges by critic2, 5 runs (76 atoms): 442 to 614 s each on 16 vCPUs (AMD EPYC, Intel Xeon).", "RPBE, BEEF-vdW and r²SCAN+rVV10 single points on a slab in VASP, 5 runs (76 atoms): 2,174 to 3,562 s each on 16 vCPUs (AMD EPYC, Intel Xeon).", "rev-vdW-DF2 test for spin in VASP, 5 runs (76 atoms): 762 to 1,287 s each on 16 vCPUs (AMD EPYC, Intel Xeon)."]}